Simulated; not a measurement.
{"site": "a vacancy of O", "place": "4.7 Å into the amorphous Si₄O₅N₂ from interface 1, Si(001) under Si₄O₅N₂", "stack": "Si₄O₅N₂ on Si(001)", "model": "The clean cell has 236 atoms and is 11.5 × 11.5 Å in the plane. It repeats 18 Å of Si and 11 Å of amorphous Si₄O₅N₂, with no vacuum. In the plane the Si has r²SCAN's lattice constant (a = 5.444 Å). The film is one small, fully bonded network of about 2.4 g/cm³, which stands in for the glass. The channel's atoms with one, two and three bonds to O or N number 4, 4 and 1 at interface 1, and 4, 5 and 3 at interface 2. The cell is one of 48 networks that were annealed by switching bonds under a model of springs, with six H atoms on chosen sorts of site. The learned potential PET-MAD relaxed the lowest, and r²SCAN chose among eight for a low energy, a clean gap, a small field in the channel and a usual density. The cell was aged until 47 anneals and pushes with PET-MAD proposed nothing that r²SCAN put 0.01 eV lower. r²SCAN then relaxed its atoms and its period. A real interface has many local structures, and this is only one.", "method": "Plane-wave PAW DFT in our DFT code, with waves that fade out about a cutoff of 510 eV and end at 561, the one k-point (¼, ¼, ¼) and 0.01 eV of Gaussian smearing. A model of springs sketched routes for this step, with its possible partners and the sides from which they meet. PET-MAD and another learned potential followed those, and proposed 8 routes. The meta-GGA r²SCAN took a single point at each one's top, and relaxed the ends of each, with all atoms free in a fixed lattice. It ran a climbing-image nudged elastic band of five inner images on 3 of them, and the one with about the lowest top is given, with a preference for the named bonds and for low ends. The screened hybrid HSE06 then relaxed that route's ends and band again. The values in the double range-separated hybrid HISS are single points on HSE06's structures. The values in r²SCAN+rVV10 and the GGA RPBE are single points on r²SCAN's structures. The periodic images of each stage's fitted dipole are removed by this study's own model of layered dielectrics. Every functional's start, top and end were solved with a search for lower electronic states. This is one step at one site of one model, and another mechanism can be lower. The energies have no vibrations, tunnelling or temperature.", "known_errors": "Against 10 measured activation energies of H₂'s reaction with dangling bonds and of the H's loss, with zero-point terms, HSE06 was 0.35 eV off on average (16% of their size). That missed our marks, but beat predicting no change between like cases. The others' mean misses were: HISS 0.36 eV (17%), r²SCAN 0.39 eV (18%). At the Si and Ge of a channel, its barriers counted from H₂ in the gas were on average 0.33 eV too low (21%), and its energies to free an H atom 0.48 eV too high (18%). Some of the measured barriers count from H₂ dissolved in the oxide, which could move that first error by 0.1 eV (6%) either way. Those are all in Si, SiGe, SiC or SiO₂, and no other material's, passivant's or step's energy was checked. In 162 cases drawn at random, a wider search from another seed found a top over 0.1 eV lower in r²SCAN for 11, by up to 1.05 eV (65% of its barrier). In 124 cases, VASP's r²SCAN barrier on the same structures differed by 0.01 eV on average (0.9%). A site alone was relaxed once from the clean stack's structure, with no search for lower forms. ", "notes": ["The path was begun for the named step, so a more direct one between these ends can be much lower.", "In HSE06 and r²SCAN the step between the relaxed ends differs from its name, as Si155–Si171 is parted at both ends and Si155–O237 is bonded at both ends.", "In HSE06 and r²SCAN an atom over 5 Å away moves by over 0.4 Å between the ends, so the energies may include a change in the stack itself."], "conventions": "The reaction energy is the end's less the start's. Each is this route's own local minimum, with the reactants or the products side by side, and their lowest form can lie well under it. Atoms keep their numbers in the clean stack, but for added ones and the site's own H, which follow those, and z runs across the layers. Each near atom is given in one periodic image, so a bond may cross the cell's edge. An IAO charge is an atom's charge in our DFT code's intrinsic atomic orbitals.", "bonds_in_HSE06": {"broken": ["O237–H239"], "formed": ["Si171–H239"]}, "barrier_eV": {"HSE06": 0.15, "HISS": 0.1, "r²SCAN": 0.18, "r²SCAN+rVV10": 0.19, "RPBE": 0.31}, "reverse_barrier_eV": {"HSE06": 3.47, "HISS": 3.81, "r²SCAN": 3.53, "r²SCAN+rVV10": 3.48, "RPBE": 3.08}, "reaction_energy_eV": {"HSE06": -3.32, "HISS": -3.71, "r²SCAN": -3.35, "r²SCAN+rVV10": -3.29, "RPBE": -2.78}, "eV over the neutral site alone and H₂O in the gas": {"start": {"HSE06": 0.13, "HISS": 0.1, "r²SCAN": -0.05, "r²SCAN+rVV10": -0.26, "RPBE": 0.59}, "top": {"HSE06": 0.27, "HISS": 0.2, "r²SCAN": 0.13, "r²SCAN+rVV10": -0.07, "RPBE": 0.89}, "end": {"HSE06": -3.2, "HISS": -3.62, "r²SCAN": -3.4, "r²SCAN+rVV10": -3.55, "RPBE": -2.19}}, "agreement_of_the_functionals": {"spread_of_the_barrier": "0.21 eV, or 140% of HSE06's barrier", "all_give_the_reaction_energy_one_sign": true}, "paths": {"HSE06": {"distance_along_it_angstrom": [0.0, 1.23, 2.67, 4.06, 5.28, 6.75, 7.95], "uncorrected_energy_eV": [0.0, 0.15, -2.04, -2.95, -3.14, -3.26, -3.32], "lengths_angstrom": {"Si155–Si171": [2.85, 3.32, 3.76, 3.87, 3.9, 3.98, 3.98], "Si155–O237": [2.0, 1.85, 1.65, 1.63, 1.63, 1.63, 1.63], "Si171–H239": [2.47, 2.22, 1.46, 1.44, 1.45, 1.45, 1.45], "O237–H239": [0.97, 0.98, 1.83, 2.25, 2.3, 2.37, 2.32]}}, "r²SCAN": {"distance_along_it_angstrom": [0.0, 1.27, 2.77, 4.08, 5.55, 6.89, 8.12], "uncorrected_energy_eV": [0.0, 0.19, -2.19, -2.91, -3.15, -3.29, -3.35], "lengths_angstrom": {"Si155–Si171": [2.84, 3.29, 3.74, 3.84, 3.89, 3.97, 3.96], "Si155–O237": [2.03, 1.87, 1.65, 1.63, 1.63, 1.63, 1.63], "Si171–H239": [2.5, 2.21, 1.45, 1.44, 1.45, 1.45, 1.45], "O237–H239": [0.98, 0.99, 1.95, 2.28, 2.32, 2.39, 2.33]}}}, "hydrogen's_vibrations_in_r²SCAN": {"moving_atoms_with_all_others_held": ["H239"], "harmonic_modes_per_cm": {"start": [730, 1196, 3337], "top": [479, 1066, 3180], "end": [726, 986, 2404]}, "note": "The top's unstable mode needs atoms that are held here, so it isn't among these, and the top's zero-point term keeps a mode too many.", "zero_point_energy_to_add_eV": {"barrier": {"H": -0.033, "D": -0.024}, "reverse_barrier": {"H": 0.038, "D": 0.027}, "reaction_energy": {"H": -0.071, "D": -0.05}}}, "rates": {"about": "Estimates as (kT/h) exp(−barrier/kT), with any zero-point term above, and with no entropy or tunnelling. They are for atoms that already lie as at that end, so the supply of a reactant isn't in them. A barrier under 0.15 eV has none, nor has a path with no top between its ends, or an end that is held or that lies over a dip. The isotope ratio is from the harmonic partition functions of the modes above. An error of 0.1 eV is a factor of 18 at 125 °C, and of 6 at 400 °C.", "forward at 125 °C": {"log10_per_second": {"r²SCAN+rVV10": 10.9, "RPBE": 9.4}, "spread_in_decades": 1.5, "rate_over_that_with_D_for_every_moving_H": 1.2}, "forward at 400 °C": {"log10_per_second": {"r²SCAN+rVV10": 12.0, "RPBE": 11.1}, "spread_in_decades": 0.9, "rate_over_that_with_D_for_every_moving_H": 1.1}, "reverse at 125 °C": {"log10_per_second": {"HSE06": -31.5, "HISS": -35.8, "r²SCAN": -32.2, "r²SCAN+rVV10": -31.6, "RPBE": -26.5}, "spread_in_decades": 9.3, "rate_over_that_with_D_for_every_moving_H": 0.7}, "reverse at 400 °C": {"log10_per_second": {"HSE06": -13.1, "HISS": -15.7, "r²SCAN": -13.6, "r²SCAN+rVV10": -13.2, "RPBE": -10.2}, "spread_in_decades": 5.5, "rate_over_that_with_D_for_every_moving_H": 0.8}}, "electrons_in_HSE06": {"gap of Si, eV": 1.13, "start": {"iao_charges": {"O237": -0.68, "H238": 0.4, "H239": 0.38, "Si171": 1.15, "Si155": 1.42}}, "top": {"iao_charges": {"O237": -0.65, "H238": 0.41, "H239": 0.38, "Si171": 0.92, "Si155": 1.64}, "localised orbitals over the valence edge of Si": [{"eV": -0.51, "spin": "both", "filling": 1.0, "largest_shares": {"Si171": 0.34, "N129": 0.09, "H239": 0.07, "Si155": 0.06}}]}, "end": {"iao_charges": {"O237": -0.83, "H238": 0.39, "H239": -0.15, "Si171": 1.46, "Si155": 1.77}}}, "ends_in_HSE06": {"start": [{"atom": "O237", "bonds_angstrom": {"H239": 0.973, "H238": 0.985, "Si155": 2.001}, "bond_angles_degrees": [112.4, 112.6, 115.4]}, {"atom": "H238", "bonds_angstrom": {"O237": 0.985}}, {"atom": "H239", "bonds_angstrom": {"O237": 0.973}}, {"atom": "Si171", "bonds_angstrom": {"O185": 1.63, "O203": 1.673, "N129": 1.804}, "bond_angles_degrees": [98.6, 99.9, 107.2]}, {"atom": "Si155", "bonds_angstrom": {"O200": 1.666, "O209": 1.672, "N138": 1.75, "O237": 2.001}, "bond_angles_degrees": [81.9, 95.1, 95.2, 105.0, 107.9, 156.6]}], "end": [{"atom": "O237", "bonds_angstrom": {"H238": 0.958, "Si155": 1.627}, "bond_angles_degrees": [117.4]}, {"atom": "H238", "bonds_angstrom": {"O237": 0.958}}, {"atom": "H239", "bonds_angstrom": {"Si171": 1.446}}, {"atom": "Si171", "bonds_angstrom": {"H239": 1.446, "O203": 1.617, "O185": 1.625, "N129": 1.736}, "bond_angles_degrees": [102.2, 104.7, 106.9, 107.6, 114.9, 119.3]}, {"atom": "Si155", "bonds_angstrom": {"O209": 1.607, "O200": 1.617, "O237": 1.627, "N138": 1.715}, "bond_angles_degrees": [106.6, 107.9, 108.4, 109.1, 109.6, 115.0]}]}, "near_atoms_in_HSE06_angstrom": {"start": {"H239": [0.48, 0.05, -0.3], "O237": [0.77, 0.18, 0.62], "H238": [1.17, -0.63, 1.01], "N129": [-0.56, 0.23, -1.9], "Si171": [-1.92, 0.43, -0.73], "Si155": [-0.65, 1.04, 1.74], "H148": [1.06, 2.46, 0.0], "Si169": [0.01, -1.37, -2.41], "O206": [-0.42, -2.66, -1.44], "N138": [-0.86, -0.33, 2.82], "O194": [1.49, -1.7, 2.21], "O223": [1.62, -1.07, -2.53], "Si118": [0.05, 1.73, -2.69], "O209": [0.67, 1.87, 2.35], "N139": [1.77, 1.7, -2.47], "O203": [-2.97, -0.71, -1.37], "O185": [-2.71, 1.8, -1.14], "O200": [-1.77, 2.2, 2.17], "Si160": [2.64, 0.2, -2.56], "O204": [-2.59, -2.0, 1.87], "Si166": [0.42, -1.28, 3.41], "N134": [-0.73, 3.28, -2.14], "Si147": [2.1, 3.48, -0.02], "Si164": [-2.39, -1.0, 3.14], "Si157": [-2.46, 3.1, -2.05], "Si170": [2.98, -2.25, 2.59], "Si183": [1.81, 2.89, 2.82], "O190": [3.87, -2.32, 1.25], "O229": [-3.52, 0.12, 3.34], "Si165": [-3.94, -0.8, -2.7], "Si152": [-2.73, 3.37, 2.73], "O192": [-3.15, 4.27, 1.45], "O202": [-3.19, 4.3, -1.22]}, "top, those over 0.1 Å from the start": {"H239": [0.0, 0.0, 0.0], "O237": [0.57, 0.32, 0.73], "H238": [1.11, -0.43, 1.12], "N129": [-0.66, 0.2, -2.01], "Si171": [-2.05, 0.32, -0.8], "Si155": [-0.5, 1.12, 2.02], "H148": [1.01, 2.5, 0.09], "N138": [-0.82, -0.27, 2.96], "O194": [1.51, -1.6, 2.25], "O209": [0.85, 1.85, 2.56], "O203": [-3.07, -0.79, -1.51], "O185": [-2.8, 1.73, -1.24], "O200": [-1.61, 2.29, 2.19], "O204": [-2.48, -2.0, 1.91], "Si183": [1.95, 2.97, 2.89], "Si165": [-4.05, -0.83, -2.81]}, "end, those over 0.1 Å from the start": {"H239": [-1.85, -0.47, 0.25], "O237": [-0.93, 1.6, 0.77], "H238": [-0.81, 2.45, 0.34], "N129": [-0.59, 0.09, -2.05], "Si171": [-2.02, 0.09, -1.07], "Si155": [-0.6, 1.52, 2.36], "H148": [1.25, 2.3, 0.13], "Si169": [0.07, -1.49, -2.45], "O206": [-0.37, -2.76, -1.46], "N138": [-0.82, -0.1, 2.9], "O194": [1.54, -1.57, 2.18], "O223": [1.67, -1.18, -2.57], "Si118": [0.04, 1.61, -2.72], "O209": [0.94, 1.92, 2.58], "O203": [-3.05, -0.96, -1.75], "O185": [-2.73, 1.54, -1.24], "O200": [-1.55, 2.61, 3.08], "O204": [-2.41, -1.97, 2.02], "Si166": [0.49, -1.11, 3.35], "N134": [-0.76, 3.14, -2.12], "Si164": [-2.32, -0.86, 3.21], "Si157": [-2.49, 2.91, -2.06], "Si183": [2.0, 3.08, 2.89], "O229": [-3.46, 0.28, 3.28], "Si165": [-4.12, -0.92, -2.95], "Si152": [-2.82, 3.6, 3.0], "O192": [-3.08, 4.12, 1.48], "O202": [-3.16, 4.08, -1.17]}}, "other_routes_in_r²SCAN": ["Its top lies 0.04 eV over the given one's, and in it Si155–Si171 doesn't change as named and Si171–O237 doesn't change as named.", "Its top lies 0.19 eV over the given one's, and in it Si169–O237 also breaks and Si155–Si171 doesn't change as named."], "run_times": ["r²SCAN relaxation in our DFT code (236 atoms): 60 s on 16 vCPUs (AMD EPYC).", "r²SCAN single point with a search for lower states in our DFT code, 2 runs (235 to 236 atoms): 93 to 197 s each on 16 vCPUs (AMD EPYC).", "sketches of the reaction's routes from a model of springs: 3 s on 2 vCPUs (Intel Xeon).", "searches for saddles and their ends with a learned potential, and not DFT (238 atoms): 222 s on one shared H100.", "r²SCAN single point in our DFT code, 8 runs (238 atoms): 29 to 157 s each on 16 vCPUs (AMD EPYC, Intel Xeon, Intel Xeon 6975P-C).", "r²SCAN relaxation of a reaction's end in our DFT code, 18 runs (235 to 238 atoms): 78 to 342 s each on 16 vCPUs (AMD EPYC, AMD EPYC 9755, Intel Xeon).", "search of the reaction's routes with the learned potential PET-MAD (238 atoms): 1,394 s on 16 vCPUs (AMD EPYC).", "r²SCAN elastic band in our DFT code, 3 runs (238 atoms): 722 to 1,736 s each on 16 vCPUs (AMD EPYC, Intel Xeon).", "r²SCAN single point with a search for lower states in our DFT code, 3 runs (238 atoms): 10 to 18 s each on one H100.", "HSE06 relaxation in our DFT code (236 atoms): 245 s on 16 vCPUs (AMD EPYC).", "HSE06 single point with a search for lower states in our DFT code (236 atoms): 29 s on one H200.", "HSE06 relaxation of a reaction's end in our DFT code, 3 runs (235 to 238 atoms): 15 to 19 s each on one H100.", "HSE06 elastic band in our DFT code (238 atoms): 168 s on one H100.", "HSE06 single point with a search for lower states in our DFT code, 4 runs (235 to 238 atoms): 30 to 43 s each on one H100.", "HISS single point with a search for lower states in our DFT code, 4 runs (235 to 238 atoms): 45 to 81 s each on one H100.", "HISS single point with a search for lower states in our DFT code (236 atoms): 48 s on one H200.", "RPBE single point with a search for lower states in our DFT code, 3 runs (238 atoms): 10 to 17 s each on one H100.", "RPBE single point with a search for lower states in our DFT code, 2 runs (235 to 236 atoms): 75 to 181 s each on 16 vCPUs (AMD EPYC, Intel Xeon).", "r²SCAN+rVV10 single point with a search for lower states in our DFT code, 3 runs (238 atoms): 12 to 14 s each on one H100.", "r²SCAN+rVV10 single point with a search for lower states in our DFT code, 2 runs (235 to 236 atoms): 184 to 316 s each on 16 vCPUs (AMD EPYC, Intel Xeon).", "r²SCAN displacements of hydrogen in our DFT code, 3 runs (238 atoms): 196 to 307 s each on 16 vCPUs (AMD EPYC 9755, Intel Xeon)."]}